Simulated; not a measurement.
{"formula": "ThNI", "space_group": "P4/nmm", "property": "quasiparticle band gap", "method": {"name": "G₀W₀ from r²SCAN with the DFT code's correction for the incomplete basis and the self-energy's off-diagonal terms, without phonons or spin–orbit coupling, but for the values that name the coupling", "program": "The DFT code, with the basis correction and the off-diagonal terms from", "known_error": "In our tests on 3 compounds of La or Th, G₀W₀ from r²SCAN with the basis correction and the off-diagonal terms missed 3 measured band gaps by 0.4 eV on average (by 7% in the median) and by 0.6 at worst, and was always too wide. Spin–orbit coupling was included in those tests."}, "notes": ["For the gap with spin–orbit coupling, each band edge is moved as the coupling moves it in r²SCAN.", "Excitons absorb light below this gap: in our calculations on halides by 0.1 eV in a network with a narrow gap, as in PbI₂, and by 0.5 to 2.3 eV where the gap is wide or the complexes are separate, as in NaCl, LiF and Cs₂TiBr₆.", "Coordinates of k are in the reciprocal axes of the conventional cell."], "values": {"band_gap_eV": 4.0, "gap_type": "indirect", "valence_top_at": "near k = (0.3, 0.3, 0)", "conduction_bottom_at": "Γ", "least_direct_gap_eV": 4.14, "least_direct_gap_at": "Γ", "numerical_error_eV": 0.28, "quasiparticle_weight_at_valence_top": 0.77, "quasiparticle_weight_at_conduction_bottom": 0.79, "gap_between_the_same_states_in_r²SCAN_eV": 3.07, "gap_between_the_same_states_with_bare_exchange_eV": 11.4, "band_gap_with_spin_orbit_eV": 3.76, "least_direct_gap_with_spin_orbit_eV": 3.91}, "structure": {"origin_choice": 2, "cell": {"a": 4.108, "c": 9.268}, "sites": [["Th", "2c", 0.25, 0.25, 0.1227], ["N", "2a", 0.75, 0.25, 0], ["I", "2c", 0.25, 0.25, 0.6643]], "relaxed_in": "r²SCAN+rVV10", "starting_structure": "a calculated one from the Materials Project"}, "ground_state": {"method": "r²SCAN+rVV10", "program": "dft", "energy_above_hull_meV_per_atom": 0, "band_gap_eV": 3.04, "band_gap_with_spin_orbit_eV": 2.8, "magnetic_order": "none"}, "notes_on_the_results": {"notes": ["G₀W₀ starts from r²SCAN without rVV10, whose gap on this structure is 3.06 eV.", "In r²SCAN+rVV10 the valence-band top lies elsewhere, at Γ. G₀W₀ puts the band there 0.14 eV below its own top.", "On 36 k-points, with the screening and the empty bands cut off at 100 eV, G₀W₀'s gap is an unconverged 3.90 eV between the two states that form the edges with the basis correction, but before the bands mix. Extrapolating the mesh, from 16 and 36 points, changes that by −0.03 eV. The DFT code's own correction for the incomplete basis, taken from two further runs on that finer mesh, one without it and one with it and with the program's own choice of bands and screening cutoff, changes it by +0.20 eV. The self-energy's off-diagonal terms, which let the bands mix, are from one more run on that mesh, with more bands, and change the gap by −0.07 eV. An edge lies between the mesh's points, where the correction is interpolated. The numerical error is about ±0.28 eV, mostly from the basis. The basis's share of that error isn't measured for this crystal, but is taken as 40% of the correction, and at least 0.25 eV. That of the mixing is taken as 2% of the gap.", "r²SCAN can mix the empty f levels of Th with the d levels, which the off-diagonal terms can undo. For Th the effect of those terms is less sure, and may be overstated.", "The weights Z, the gaps between the same states and any remark on the bands' order are for the states before they mix.", "The compact f levels of Th converge very slowly with the basis in GW, so where they form a band edge, the gap rests on the DFT code's correction for that basis, and may be off by a few tenths of an eV.", "The quasiparticle equation is linearised, but for the off-diagonal terms' effect, which is the difference between its roots with and without them. The weights Z are from the runs without the basis correction.", "The DFT code gives the quasiparticle levels and their correction for the basis, and our own scripts extrapolate them in k-points and interpolate them onto a denser mesh of k-points."]}, "run_times": {"this_property": ["G₀W₀@r²SCAN quasiparticle energies with their ground state, 2 runs (6 atoms, 389 bands, 100 eV screening cutoff): 17 s (16 k-points) and 28 s (36 k-points) on 4 vCPUs (AMD EPYC).", "r²SCAN+rVV10 single point with band energies (6 atoms, 64 k-points, bands at 10 k-points): 6 s on 4 vCPUs (AMD EPYC).", "G₀W₀@r²SCAN quasiparticle energies without the basis correction, with their ground state (6 atoms, 36 k-points, 389 bands, 100 eV screening cutoff): 46 s on 4 vCPUs (Intel Xeon).", "G₀W₀@r²SCAN quasiparticle energies with the basis correction, with their ground state (6 atoms, 36 k-points, 272 bands, 100 eV screening cutoff): 44 s on 4 vCPUs (Intel Xeon).", "G₀W₀@r²SCAN quasiparticle energies with the basis correction and off-diagonal terms, with their ground state (6 atoms, 36 k-points, 316 bands, 100 eV screening cutoff): 90 s on 4 vCPUs (Intel Xeon).", "r²SCAN single point, 2 runs (6 atoms): 8 s (64 k-points) and 11 s (256 k-points) on 4 vCPUs (AMD EPYC).", "r²SCAN single point with band energies, 2 runs (6 atoms, 64 k-points): 8 s (bands at 10 k-points) and 11 s (bands at 55 k-points) on 4 vCPUs (AMD EPYC).", "r²SCAN+SOC single point with band energies (6 atoms, 64 k-points, with a search for the band edges over many further k-points): 8 s on 16 vCPUs (AMD EPYC).", "Together these used 20 vCPU-minutes."]}}